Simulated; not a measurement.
{"formula": "Rb2LiRhH6", "space_group": "P-3m1", "property": "spin–orbit splittings at the band edges", "method": {"name": "r²SCAN with spin–orbit coupling", "program": "dft", "known_error": "In our tests on 11 semiconductors with no atom heavier than tellurium, r²SCAN's split-off energies were typically 5% under the measured ones (in Carrier and Wei, arXiv:cond-mat/0403409), while its gaps are usually too narrow, and its spin splittings have had only one test against measurement (Sakano et al., arXiv:1205.3005)."}, "notes": ["The bands, and so the gap, were made self-consistent with spin–orbit coupling, with no atom moved.", "The crystal has an inversion, which with time reversal keeps every level twofold, so no band's spins are split.", "The remaining notes are on the crystal's structure and ground state.", "The gap in r²SCAN is typically 20 to 30% too narrow, by our tests."], "values": {"r²SCAN_gap_without_the_coupling_eV": 3.61, "r²SCAN_gap_with_the_coupling_eV": 3.52, "valence_top_at": "Γ", "conduction_bottom_at": "L", "valence_spin_splitting_meV": 0, "valence_spin_splitting_coefficient_α_eV_Å": 0, "conduction_spin_splitting_meV": 0, "conduction_spin_splitting_coefficient_α_eV_Å": 0}, "structure": {"cell": {"a": 5.965, "c": 4.9}, "sites": [["Rb", "2d", "1/3", "2/3", 0.2599], ["Li", "1a", 0, 0, 0], ["Rh", "1b", 0, 0, 0.5], ["H", "6i", 0.1315, 0.8685, 0.6986]], "relaxed_in": "r²SCAN", "starting_structure": "a calculated one, made by putting other elements into a structure from the Materials Project or the Crystallography Open Database and relaxing it with the learned potential PET-OMat"}, "ground_state": {"method": "r²SCAN", "program": "dft", "energy_above_hull_meV_per_atom": 0, "magnetic_order": "none"}, "notes_on_the_results": {"notes": ["Without the coupling, neither edge is a threefold level that lies clear of the other bands, so no split-off energy is given."]}, "run_times": {"this_property": ["r²SCAN+SOC single point with band energies (10 atoms, 80 k-points, with a search for the band edges over many further k-points): 5 s on 16 vCPUs (AMD EPYC)."]}}